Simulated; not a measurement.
{"formula": "NaLiZn2F6", "space_group": "C2/c", "property": "Bader charges", "method": {"name": "r²SCAN, with Bader's analysis of the density", "program": "our DFT code", "known_error": "In our tests on over 100 crystals, our DFT code's and VASP's mean charges of an element differed by 0.01 e in the median, and by about 0.3 e at most, in perchlorates, where our DFT code's match a calculation with all the electrons."}, "notes": ["Sites are numbered by element in the order of the structure's list, and are given only where an element's atoms differ by 0.05 e or more.", "A Bader charge is not an oxidation state: in a salt it's usually smaller, and in an alloy it also counts how the atoms share the space.", "Our own script averages the atoms' charges, and gives any maximum of the density on a bond between two like atoms of a non-metal or metalloid to those atoms.", "The remaining notes are on the crystal's structure and ground state.", "The gap of a halide in r²SCAN is typically 25 to 35% too narrow, by our tests."], "structure": {"cell": {"a": 9.405, "b": 10.798, "c": 5.834, "beta": 113.08}, "sites": [["Na", "4e", 0, 0.0979, 0.25], ["Li", "4e", 0, 0.8214, 0.25], ["Zn", "8f", 0.1485, 0.4081, 0.1709], ["F", "8f", 0.1007, 0.2443, 0.0635], ["F", "8f", 0.1104, 0.4383, 0.4762], ["F", "8f", 0.1316, 0.0715, 0.6778]], "relaxed_in": "r²SCAN", "starting_structure": "a calculated one from the Alexandria database"}, "values": {"mean_charges_e": {"Na": 0.91, "Li": 0.91, "Zn": 1.49, "F": -0.8}, "charges_of_unlike_sites_e": {"F1": -0.81, "F2": -0.77, "F3": -0.82}, "mean_basin_volumes_Å3": {"Na": 8.6, "Li": 3.0, "Zn": 10.7, "F": 16.8}}, "ground_state": {"method": "r²SCAN", "program": "our DFT code", "energy_above_hull_meV_per_atom": 84, "magnetic_order": "none"}, "run_times": {"this_property": ["Our DFT code, r²SCAN single point with Bader charges (20 atoms, 160 k-points): 19 s on 16 vCPUs (Intel Xeon)."]}}